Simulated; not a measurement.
{"formula": "NbW3Fe8", "space_group": "P3m1", "property": "plasma frequency and Fermi velocity", "method": {"name": "r²SCAN", "program": "The DFT code and BoltzTraP2 26.3.1", "known_error": "In our tests on 28 metals, its plasma frequencies missed the measured ones by 13% in the median and were mostly too high, most of all in the magnets Fe and FeSn, at 1.7 and 2.6 times the measured."}, "notes": ["BoltzTraP2 interpolated the bands from 1117 irreducible k-points. The sums over the Fermi surface are at 300 K, without spin–orbit coupling. The plasma frequency is Drude's, unscreened. All electrons are taken to have one mean free path λ, which isn't calculated. Correlations that make electrons heavier are left out.", "These are the figures of the magnetic order that is given, and can change much with that order.", "The remaining notes are on the crystal's structure and ground state.", "r²SCAN puts the magnetic metals Cr, Fe and Co too low in energy beside many of their compounds, so one that has been made can seem unstable, most of all where that element is among its competing phases.", "r²SCAN can give a metal moments that are too large, or that the real one lacks, and can choose the wrong order."], "values": {"plasma_frequency_eV": 2.63, "rms_fermi_velocity_1e5_m_per_s": 2.53, "resistivity_times_mean_free_path_1e-16_ohm_m2": 19.1, "lowest_plasma_frequency_eV": 2.4, "highest_plasma_frequency_eV": 2.74, "resistivity_times_mean_free_path_along_best_axis_1e-16_ohm_m2": 18.4, "resistivity_times_mean_free_path_along_worst_axis_1e-16_ohm_m2": 20.7, "spin_polarisation_of_current_percent": -1}, "structure": {"cell": {"a": 4.811, "c": 7.861}, "sites": [["Nb", "1a", 0, 0, 0], ["W", "1a", 0, 0, 0.385], ["W", "1b", "1/3", "2/3", 0.4986], ["W", "1b", "1/3", "2/3", 0.8727], ["Fe", "1c", "2/3", "1/3", 0.4385], ["Fe", "1c", "2/3", "1/3", 0.9378], ["Fe", "3d", 0.497, 0.503, 0.1904], ["Fe", "3d", 0.8359, 0.1641, 0.6872]], "relaxed_in": "r²SCAN", "starting_structure": "a calculated one from the Alexandria database"}, "ground_state": {"method": "r²SCAN", "program": "dft", "energy_above_hull_meV_per_atom": 113, "magnetic_order": "ferromagnetic"}, "notes_on_the_results": {"notes": ["The plasma frequency is 2.74 eV in the ab plane and 2.40 along c, with a root mean square of 2.63.", "The resistivity times λ is 18.4 × 10⁻¹⁶ Ω m² in the ab plane and 20.7 along c, with a harmonic mean of 19.1.", "The mean plasma frequency is 1.85 eV for the majority spin and 1.87 eV for the minority spin, which add in squares. In these sums the two spins have 0.28 and 0.26 states per eV and atom, with root-mean-square velocities of 2.46 and 2.60 × 10⁵ m/s. With one relaxation time, the current's spin polarisation is 1%, in favour of the minority spin."]}, "run_times": {"this_property": ["r²SCAN single point with band energies, 11 runs (12 atoms, 800 k-points, spin-polarised): from 30 s (bands at 69 k-points) to 74 s (bands at 320 k-points) on 16 vCPUs (AMD EPYC), summing to 11 min.", "BoltzTraP2, band interpolation and Boltzmann transport, 4 runs (12 atoms, 17 bands): from 6 s (419 irreducible k-points) to 16 s (1,117 irreducible k-points) on 4 vCPUs (AMD EPYC), summing to 41 s.", "Together these used 2.9 vCPU-hours."]}}